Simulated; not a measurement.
{"formula": "V3Ir", "space_group": "Pm-3n", "property": "surface energy and work function", "of": {"face": "(1 1 0)", "terminations": ["V, with V at 0.84 Å and Ir at 1.68 Å beneath it as cut", "V, with Ir at 0.84 Å beneath it as cut"]}, "method": {"name": "r²SCAN on a slab", "program": "dft", "known_error": "In our r²SCAN tests, work functions were 0.2 eV too low on average and up to 0.7 (37 faces of 16 crystals), and five elements' mean surface energies within 21% of measurement; compounds' are untested."}, "notes": ["The surface stress is rough: in our test on one face of a metal, it went from 0.8 to 1.9 N/m with the mesh and the thickness.", "The cut breaks 43.8 V–V (2.38 to 2.91 Å) and 25.0 V–Ir (2.66 Å) bonds per nm², for the two new faces together.", "The slab's two sides differ, so its energy and stress are their means, and any pair of numbers is in the order of the terminations.", "The slab is bare and stoichiometric. A learned potential (PET-OMat) chose its cut and starting positions, from which r²SCAN relaxed it, with its middle held. A reconstruction may have been missed, and no other thickness was tried.", "The values leave out spin–orbit coupling."], "caution": "The crystal's structure or ground state is in some doubt; see the notes after the results.", "structure": {"cell": {"a": 4.756}, "sites": [["V", "6c", 0.25, 0, 0.5], ["Ir", "2a", 0, 0, 0]], "relaxed_in": "r²SCAN", "starting_structure": "a measured one from the Crystallography Open Database", "slab": {"atoms": 32, "thickness_A": 13.5, "surface_cell": {"a": 4.76, "b": 6.73, "gamma": 90.0}}}, "values": {"mean_surface_energy_J_per_m2": 3.38, "work_function_eV": [4.11, 3.97], "mean_tensile_surface_stress_averaged_over_directions_N_per_m": 1.8, "outer_atoms_move_out_from_slab_middle_A": [{"V": -0.2}, {"V": -0.15}]}, "ground_state": {"method": "r²SCAN", "program": "dft", "energy_above_hull_meV_per_atom": 0, "magnetic_order": "none"}, "notes_on_the_results": {"notes": ["Another cut of this face gives 3.37 J/m².", "The remaining notes are on the crystal's structure and ground state.", "Learned potentials relaxed some other structures of this formula and put them higher, and DFT didn't calculate them, so one may still be lower."]}, "run_times": {"this_property": ["The learned potential PET-OMat, first guess at the structure, which DFT may not use (8 atoms): 10 s on 4 vCPUs (AMD EPYC).", "The learned potential PET-OMat, screening and relaxations of candidate slabs, 3 runs (at most 112 atoms): from 38 s (1 face) to 92 s (8 faces) on 16 vCPUs, summing to 3.2 min.", "r²SCAN relaxation in a fixed cell, 7 runs (cell with vacuum): from 3.2 min (32 atoms, 36 k-points, 6 steps) to 15 min (48 atoms, 36 k-points, 7 steps) on 16 vCPUs, summing to 70 min.", "r²SCAN single point, 11 runs: from 34 s (16 atoms, 1,134 k-points) to 11 min (64 atoms, 45 k-points, cell with vacuum) on 16 vCPUs, summing to 31 min.", "r²SCAN single point, 3 runs (8 atoms): from 39 s (2,016 k-points) to 1.7 min (2,160 k-points) on 4 vCPUs, summing to 3.8 min.", "Together these used 28 vCPU-hours.", "These runs were for 7 cuts of its faces together."]}}